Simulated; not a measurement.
{"formula": "NaLiCoCl4", "space_group": "C2", "property": "Bader charges", "method": {"name": "r²SCAN+U+rVV10 (U = 2.3 eV on Co), with Bader's analysis of the density", "program": "our DFT code", "known_error": "In our tests on over 100 crystals, our DFT code's and VASP's mean charges of an element differed by 0.01 e in the median, and by about 0.3 e at most, in perchlorates, where our DFT code's match a calculation with all the electrons."}, "notes": ["A Bader charge is not an oxidation state: in a salt it's usually smaller, and in an alloy it also counts how the atoms share the space.", "Our own script averages the atoms' charges, and gives any maximum of the density on a bond between two like atoms of a non-metal or metalloid to those atoms.", "The remaining notes are on the crystal's structure and ground state.", "In our tests on five chlorides and bromides, the gap in r²SCAN with a U was up to 1.5 eV too narrow.", "r²SCAN+U+rVV10 can choose the wrong magnetic order, or give one to a crystal that really has none."], "caution": "The crystal's structure or ground state is in some doubt; see the notes after the results.", "structure": {"cell": {"a": 7.946, "b": 7.801, "c": 6.386, "beta": 128.15}, "sites": [["Na", "2a", 0, 0, 0], ["Li", "2a", 0, 0.5327, 0], ["Co", "2b", 0, 0.3165, 0.5], ["Cl", "4c", 0.2263, 0.4725, 0.4664], ["Cl", "4c", 0.2324, 0.2297, 0.9424]], "relaxed_in": "r²SCAN+U+rVV10 (U = 2.3 eV on Co)", "starting_structure": "a calculated one from the Alexandria database"}, "values": {"mean_charges_e": {"Na": 0.88, "Li": 0.91, "Co": 1.24, "Cl": -0.76}, "mean_basin_volumes_Å3": {"Na": 8.9, "Li": 3.8, "Co": 12.3, "Cl": 32.3}}, "ground_state": {"method": "r²SCAN+U+rVV10", "program": "our DFT code", "energy_above_hull_meV_per_atom": 64, "magnetic_order": "ferromagnetic", "kind_of_order_is_decided_in_this_method": false}, "notes_on_the_results": {"notes": ["The remaining notes are on the crystal's structure and ground state.", "The crystal's relaxation began in space group I-4 with 7 atoms in the primitive cell, and didn't keep that symmetry.", "The magnetic order is undecided, since the lowest states are too close to rank with confidence.", "The gap depends on the order: in r²SCAN+U+rVV10 and on the same k-points, another state, with opposed spins and no net moment, has a gap that is 0.06 eV wider."]}, "run_times": {"this_property": ["Our DFT code, r²SCAN+U+rVV10 single point with Bader charges (14 atoms, 128 k-points, spin-polarised): 45 s on 16 vCPUs (Intel Xeon)."]}}